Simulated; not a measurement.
{"formula": "CuGa2Te4", "space_group": "P-42m", "property": "electric field gradients and quadrupole couplings", "method": {"name": "r²SCAN+rVV10", "program": "dft", "known_error": "In our tests on 74 crystals, 83 quadrupole couplings of various elements lay typically 10% from the measured ones, and within 25% four times in five, though small ones can be far off."}, "notes": ["The gradients are for atoms at rest. Vzz is the tensor's principal value of largest size. A coupling is the size of eQVzz/h, for the isotope's tabulated quadrupole moment Q (Stone, IAEA, INDC(NDS)-0833, 2021).", "Spin–orbit coupling is left out, which can move the gradients at and beside Te. In our tests it moved some heavy elements' by next to nothing, and Bi's in Bi₂Se₃ by over half."], "caution": "Some of these results are doubtful; see the notes after them.", "structure": {"cell": {"a": 5.719, "c": 6.178}, "sites": [["Cu", "1a", 0, 0, 0], ["Ga", "2f", 0.5, 0, 0.5], ["Te", "4n", 0.2627, 0.2627, 0.2312]], "relaxed_in": "r²SCAN+rVV10", "starting_structure": "a calculated one from the Alexandria database"}, "values": {"sites": {"Cu": {"Vzz_1e21_V_per_m2": -0.67, "asymmetry": 0.0, "Vzz_axis": "along c", "isotope": "63Cu", "quadrupole_coupling_size_MHz": 3.54, "highest_NQR_line_MHz": 1.77}, "Ga": {"Vzz_1e21_V_per_m2": -0.86, "asymmetry": 0.1, "isotope": "69Ga", "quadrupole_coupling_size_MHz": 3.57, "highest_NQR_line_MHz": 1.79}, "Te": {"Vzz_1e21_V_per_m2": -19.8, "asymmetry": 0.87}}}, "ground_state": {"method": "r²SCAN+rVV10", "program": "dft", "energy_above_hull_meV_per_atom": 42, "magnetic_order": "none"}, "notes_on_the_results": {"notes": ["At Cu, a coarser mesh of k-points changes the gradient by 11%.", "By Löwdin's projections, Cu's d orbitals hold 9.76 electrons, and dxy + dx²−y² − (dxz + dyz)/2 − dz² is +0.03, with z along the axis of Vzz. These counts move charge from anions to cations, so they compare only between sites with like neighbours, and to about 0.03 electron. A positive imbalance makes Vzz more positive, but uneven p orbitals, which aren't counted, often outweigh it.", "At Ga and Te, a coarser mesh of k-points may change the gradient by up to a quarter, or by 0.04 × 10²¹ V/m² where it is small.", "Where the asymmetry is near 1, Vzz's sign and axis say little."]}, "run_times": {"this_property": ["r²SCAN+rVV10 single point with electric field gradients, 2 runs (7 atoms): 13 s (896 k-points) and 22 s (2,016 k-points) on 16 vCPUs (AMD EPYC).", "r²SCAN+rVV10 single point (7 atoms, 432 k-points): 36 s on 4 vCPUs (AMD EPYC).", "Together these used 12 vCPU-minutes."]}}